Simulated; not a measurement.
{"formula": "Mg6VH16", "space_group": "Fm-3m", "property": "relaxed structure and formation energy", "method": {"name": "r²SCAN", "program": "dft", "known_error": "On magnetic metals in our tests, it missed measured formation enthalpies by 0.08 eV per atom and volumes by 2% on average. Its competing phases and elements may have used one too. Put on one zero, their energies agreed within 0.13 meV per atom in nine of ten, but about one magnetic run in fifty ended in another state."}, "notes": ["A learned potential took the relaxation's first steps, and DFT finished it. No distortion of lower symmetry was looked for, except any that an order of spins or orbitals brings, so the crystal may be unstable against one.", "The hull is built from a list of measured and predicted phases of these elements, in the same method. Most of those were relaxed by a learned potential and then loosely by DFT, which in a few left the potential's cell as it was.", "In our tests the cohesive energies of 22 transition metals missed by 0.4 eV per atom on average, and a compound carries its elements' errors in proportion.", "The states at the Fermi level are averaged over about 0.1 eV.", "The formation energy leaves out zero-point energy, which matters with so much hydrogen.", "A label such as H1 counts that element's sites, in the structure's order.", "The formation energy is relative to hcp Mg, bcc V and H₂ molecules.", "Our list of phases has no other structure of this formula, so none was compared.", "r²SCAN can give a metal moments that are too large, or that the real one lacks, and can choose the wrong order."], "values": {"formation_energy_eV_per_atom": -0.156, "energy_above_hull_meV_per_atom": 88, "cohesive_energy_eV_per_atom": 2.43, "band_gap_eV": 0.0, "states_at_fermi_level_per_eV_per_atom": 0.05, "unenhanced_sommerfeld_coefficient_mJ_per_K2_per_mol_of_atoms": 0.12, "density_g_per_cm3": 1.73, "volume_Å3_per_atom": 8.88, "magnetic_order": "antiferromagnetic", "kind_of_order_is_decided_in_this_method": true, "net_moment_μB_per_formula_unit": 0.0, "dimensions_of_bonding": 3, "is_polar": false, "nearest_neighbours_Å": {"V–H": 1.78, "Mg–H": 1.94}, "neighbours": {"Mg": "8 H (4 at 1.94 and 4 at 2.12 Å)", "V": "8 H at 1.78 Å [VH₈ cube]", "H1": "1 V at 1.78 Å and 3 Mg at 2.12 Å", "H2": "3 Mg at 1.94 Å"}, "shortest_distances_of_other_pairs_Å": {"Mg–Mg": 3.3, "Mg–V": 3.3}, "lowest_mixture_of_other_formulas": [{"formula": "MgH2", "space_group": "P4_2/mnm", "share_of_atoms": 0.783, "formation_energy_eV_per_atom": -0.265, "structure_is_from": "the Materials Project"}, {"formula": "VH2", "space_group": "I4/mmm", "share_of_atoms": 0.13, "formation_energy_eV_per_atom": -0.282, "structure_is_from": "the Materials Project"}, {"formula": "H2", "share_of_atoms": 0.087}], "energy_above_that_mixture_meV_per_atom": 88}, "structure": {"cell": {"a": 9.347}, "sites": [["Mg", "24d", 0, 0.25, 0.25], ["V", "4a", 0, 0, 0], ["H", "32f", 0.1099, 0.1099, 0.1099], ["H", "32f", 0.3565, 0.3565, 0.3565]], "relaxed_in": "r²SCAN", "before_relaxation": {"source": "a calculated one from the Materials Project", "space_group": "Fm-3m", "cell": {"a": 9.394}, "sites": [["Mg", "24d", 0, 0.25, 0.25], ["V", "4a", 0, 0, 0], ["H", "32f", 0.1094, 0.1094, 0.1094], ["H", "32f", 0.3559, 0.3559, 0.3559]]}}, "notes_on_the_results": {"notes": ["Through its 8 H, Mg shares edges with 8 Mg and 2 V. Through its 8 H, V shares edges with 12 Mg.", "The relaxed crystal is itself among the listed phases, one from the Materials Project, and the Materials Project or the COD lists a sample in its space group.", "Its Fermi level lies about 0.7 eV above a gap of about 0.4 eV, with 2 electrons between them for every 46 atoms, and about 1.9 eV below a gap of about 0.6 eV, with 6 holes between them for every 46 atoms."]}, "run_times": {"relaxation_and_ground_state": ["The learned potential PET-OMat, first guess at the structure, which DFT may not use (23 atoms): 10 s on 4 vCPUs (AMD EPYC).", "r²SCAN single point, 3 runs (23 atoms): from 6 s (6×6×6 k-mesh, light settings) to 10 s (6×6×6 k-mesh, spin-polarised, light settings) on 4 vCPUs (AMD EPYC), summing to 26 s.", "r²SCAN single point, 4 runs (spin-polarised): from 9 s (23 atoms, 10×10×10 k-mesh) to 34 s (46 atoms, 490 k-points) on 16 vCPUs (AMD EPYC), summing to 64 s.", "r²SCAN relaxation (23 atoms, 6×6×6 k-mesh, spin-polarised, 6 steps): 14 s on 16 vCPUs (AMD EPYC).", "r²SCAN single point with band energies (46 atoms, 490 k-points, bands at 78 k-points, spin-polarised): 41 s on 16 vCPUs (AMD EPYC).", "Together these used 34 vCPU-minutes."]}}